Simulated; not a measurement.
{"formula": "Fe2InO4", "space_group": "C2/m", "property": "plasma frequency and Fermi velocity", "method": {"name": "r²SCAN+U (U = 2.5 eV on Fe)", "program": "The DFT code and BoltzTraP2 26.3.1", "known_error": "In our tests on 28 metals, its plasma frequencies missed the measured ones by 13% in the median and were mostly too high, most of all in the magnets Fe and FeSn, at 1.7 and 2.6 times the measured."}, "notes": ["BoltzTraP2 interpolated the bands from 1022 irreducible k-points. The sums over the Fermi surface are at 300 K, without spin–orbit coupling. The plasma frequency is Drude's, unscreened. All electrons are taken to have one mean free path λ, which isn't calculated. Correlations that make electrons heavier are left out.", "These figures depend on the U, and this method can leave a real Mott insulator metallic.", "These are the figures of the magnetic order that is given, and can change much with that order.", "The remaining notes are on the crystal's structure and ground state.", "r²SCAN+U can choose the wrong magnetic order, or give one to a crystal that really has none.", "With a U, an order of the d orbitals can distort a crystal far more than it really does."], "caution": "Some of these results are doubtful; see the notes after them.", "values": {"plasma_frequency_eV": 1.99, "rms_fermi_velocity_1e5_m_per_s": 3.79, "resistivity_times_mean_free_path_1e-16_ohm_m2": 46.7, "lowest_plasma_frequency_eV": 0.28, "highest_plasma_frequency_eV": 3.4, "resistivity_times_mean_free_path_along_best_axis_1e-16_ohm_m2": 16.1, "resistivity_times_mean_free_path_along_worst_axis_1e-16_ohm_m2": null}, "structure": {"cell": {"a": 5.824, "b": 3.383, "c": 8.745, "beta": 101.99}, "sites": [["Fe", "4i", 0.2153, 0, 0.6455], ["In", "2a", 0, 0, 0], ["O", "4i", 0.1306, 0, 0.3872], ["O", "4i", 0.2961, 0, 0.8783]], "relaxed_in": "r²SCAN+U (U = 2.5 eV on Fe)", "starting_structure": "a calculated one from the Materials Project"}, "ground_state": {"method": "r²SCAN+U", "program": "dft", "energy_above_hull_meV_per_atom": 49, "magnetic_order": "antiferromagnetic"}, "notes_on_the_results": {"notes": ["The plasma frequency is 3.40 eV along b, 0.52 along a and 0.28 normal to the ab plane, with a root mean square of 1.99.", "The resistivity times λ is 16.1 × 10⁻¹⁶ Ω m² along b, 629 along a and 1800 normal to the ab plane, with a harmonic mean of 46.7. A product of over 999 isn't given as a value, since it is only rough, and the k-mesh's noise can make it far too low.", "Its free electrons move almost only along one direction. Such a metal often opens a gap by a Peierls distortion, which needs a larger cell or less symmetry than the relaxation allows.", "The remaining notes are on the crystal's structure and ground state.", "The crystal's relaxation began in space group R-3m with 7 atoms in the primitive cell, and didn't keep that symmetry.", "The lowest calculated mixture of competing phases rests on the fitted energy of Fe, with which that metal's compounds are usually off by 0.1 eV for each of its atoms, and seldom by over 0.3. Alloys and other metal-rich compounds of Fe are left out in r²SCAN+U, and one of them might lower the mixture.", "The crystal comes out as a metal with its U, which suits insulators: a U favours moments, and an order of charges or orbitals that would open a gap can be missed."]}, "run_times": {"this_property": ["r²SCAN+U single point with band energies, 5 runs (14 atoms, 576 k-points, spin-polarised): from 39 s (bands at 321 k-points) to 65 s (bands at 1,022 k-points) on 16 vCPUs (AMD EPYC), summing to 3.8 min.", "BoltzTraP2, band interpolation and Boltzmann transport, 3 runs (14 atoms, 4 bands): from 3 s (138 irreducible k-points) to 7 s (1,022 irreducible k-points) on 4 vCPUs (AMD EPYC), summing to 13 s.", "Together these used 62 vCPU-minutes."]}}